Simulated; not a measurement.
{"step": "Si3H8* → SiH3SiHSiH3* + H*", "covered_by": "F*, 25 in the cell, or 16.3 a nm²", "face": "NbSi₂(10-12)", "about": "Part of a network of reactions for the thermal atomic layer deposition of NbSi2 on itself. The slab was cut from the crystal at rev-vdW-DF2's lattice (a = 4.810, c = 6.607 Å), and is 7.6 Å thick, with its lowest 52% of atoms held and Si outermost. In rev-vdW-DF2 it had the lowest surface energy, by only 1 to 3%, of 24 endings of 6 low-index faces that aren't polar, each in its smallest cell, at chemical potentials midway between those of the film's equilibria with its two neighbouring solids. In rev-vdW-DF2's tests of this slab with Cl, CO and an adatom, a finer k-mesh than the energies' moved an energy of adsorption by up to 0.006 eV (0.5%), a wider cell (where the site was the same) by 0.01 eV (1.0%), and more held layers by 0.03 eV (2.5%), where the percentages are of those energies' mean size.", "method": "Plane-wave PAW DFT in our DFT code. rev-vdW-DF2 made the structures and vibrations, from starts that learned potentials proposed, and r²SCAN+rVV10, optB88-vdW and RPBE are single points on those structures. optB88-vdW is close kin to rev-vdW-DF2, so their agreement shows little. RPBE has no dispersion, so it binds large fragments too weakly, to the slab and to each other. A star marks what is adsorbed. Energies are electronic, with no zero-point energy unless they say so. PET-MAD ran with D3 dispersion. The slab is Nb27Si60, with its lowest 45 atoms held, in a cell of 1.53 nm² by 27.5 Å, with a dipole correction. Its k-mesh is 2×2 shifted for structures and 3×3 shifted for energies, which are extrapolated from a Gaussian smearing of 0.2 eV. Each energy had a search for lower electronic states. rev-vdW-DF2's also tested for a magnet, and the other methods have spin only where it found one. In a bond or a structure the slab's atoms are marked (s) and the layer's (l), and z is from the slab's highest atom under the layer alone. Atoms count as bonded within 1.22 times the sum of their covalent radii plus 0.1 Å, and hollows of different stacking aren't told apart. Wavenumbers are with the slab held still, so by the reduced mass the stretch of a bond to one of its atoms is too low, by up to about half where that atom is much the lighter. The layer is held still too, so the stretch of a heavy atom's bond to one of its light atoms can be several times too low. The layer's copies are spectators, and whatever the equation names is added to them. Every structure has that same count, which stay whole on the slab but are arranged anew, and its energy is taken against the layer alone, as its own search arranged it, which needn't be the lowest way. What is added can squeeze the spectators into the rest of a small cell, which can cost more than on a wide face at this coverage. Only a metal atom that is added, bare or in a complex, may bond to spectators, and not if one of its ligands is their like. Any other bond to one counts as another species, and so as another step. Whether such a layer would form, or last at a process's temperature, isn't tested here. Each reactant and product is at its lowest found, in a cell of its own with the whole layer. But Si3H8* was sought by landing the free molecule, so a lower form may lie behind a barrier. A path may pass through such a form, and the values still count from the given one.", "the_layer_alone_in_rev-vdW-DF2": {"copies_by_their_bonds": {"F to 1 Si": 13, "F to 1 Nb and 1 Si": 10, "F to 2 Nb and 1 Si": 2}, "copies_under_a_slab_atom": 3, "it_rebuilds_the_face": "It moves atoms of the slab by up to about 1.6 Å."}, "search": "The learned potential PET-MAD began 18 scans and 40 guesses with the bonds half made, tried tops in 112 further arrangements of the spectators, and refined the lowest. DFT tried 2 of its lowest paths, and a lower one may exist. Moves between sites, of the spectators too, are taken to be faster than the step.", "known_errors": ["Against 15 barriers of small molecules on Ru, Rh, Ir and NiAl, derived from measurements (three are those of functionals that match molecular beams, one of them RPBE), the mean absolute error was 0.41 eV (46% of the mean size) in rev-vdW-DF2, 0.50 (55%) in r²SCAN+rVV10, 0.35 (39%) in optB88-vdW and 0.16 (18%) in RPBE. On average rev-vdW-DF2 put the 7 from the gas 0.56 eV (77%) too low, the 5 splittings on the surface 0.29 eV (31%) too low and the 3 recombinations 0.28 eV (22%) too high. In rev-vdW-DF2, 29 differences between them of over 0.2 eV (0.87 on average) were 58% off, and 86% had the right sign. So rev-vdW-DF2 missed our pass mark (0.2 eV and 25%, with differences under 50% off and 85% right in sign). RPBE met it. Trends between faces are barely tested. No measured case had a halogen, a precursor or a large ligand, or was on Mo or a silicide.", "That check is of clean faces. Among spectators only two values were checked, water's binding among O on Ru and CO's barrier to burning among O on Rh (with 0.44 of a layer, against the measured 0.5), and the mean absolute error was 0.18 eV (20% of the mean size) in rev-vdW-DF2, 0.33 (37%) in r²SCAN+rVV10, 0.18 (21%) in optB88-vdW and 0.27 (30%) in RPBE. These are too few for a pass.", "A lower arrangement may exist. A fragment that is no step's reactant has seldom had such a start.", "Of 161 random states and tops on covered faces, a search twice as long from another seed found one lower by over 0.1 eV for 29 (18%), by 1.12 eV at most, and only a higher one for 25. It found one for 1 of the 2 that had none.", "In 14 random cases with no spin in the narrower cells, VASP's r²SCAN+rVV10 gave the saddles' heights over their two ends within 0.008 eV of this program's on average (1.0% of their mean size), and 0.04 eV at worst."], "outcome": "The top is a saddle that was converged on DFT's forces, with a negative curvature along its mode. DFT relaxations from its two sides gave the structures before and after it. Those could stop at 0.05 eV/Å, so either may be a shelf and no true minimum.", "top_above_the_reactants_eV": {"covered": {"rev-vdW-DF2": 1.03, "r²SCAN+rVV10": 0.97, "optB88-vdW": 1.11, "RPBE": 1.36, "range": "0.39 eV, 35% of their mean size (0.14 eV without RPBE)"}, "clean": {"rev-vdW-DF2": 0.19, "r²SCAN+rVV10": 0.13, "optB88-vdW": 0.23, "RPBE": 0.2}}, "top_above_the_free_molecule_eV": {"covered": {"rev-vdW-DF2": 0.58, "r²SCAN+rVV10": 0.64, "optB88-vdW": 0.42, "RPBE": 1.82, "range": "1.40 eV, 162% of their mean size (0.22 eV without RPBE)", "signs": "agree"}, "clean": {"rev-vdW-DF2": -1.33, "r²SCAN+rVV10": -1.47, "optB88-vdW": -0.89, "RPBE": 0.04}}, "top_above_the_products_eV": {"covered": {"rev-vdW-DF2": 1.15, "r²SCAN+rVV10": 1.19, "optB88-vdW": 1.21, "RPBE": 1.17, "range": "0.06 eV, 5% of their mean size (0.06 eV without RPBE)"}, "clean": {"rev-vdW-DF2": 0.93, "r²SCAN+rVV10": 0.97, "optB88-vdW": 0.98, "RPBE": 1.1}}, "reaction_energy_eV": {"covered": {"rev-vdW-DF2": -0.12, "r²SCAN+rVV10": -0.22, "optB88-vdW": -0.1, "RPBE": 0.19, "range": "0.41 eV, 260% of their mean size (0.12 eV without RPBE)", "signs": "differ, but only by RPBE's"}, "clean": {"rev-vdW-DF2": -0.73, "r²SCAN+rVV10": -0.85, "optB88-vdW": -0.75, "RPBE": -0.91}}, "rise_of_the_top_from_the_clean_face_eV": {"rev-vdW-DF2": 1.91, "r²SCAN+rVV10": 2.1, "optB88-vdW": 1.31, "RPBE": 1.78, "range": "0.79 eV, 45% of their mean size (0.79 eV without RPBE)", "signs": "agree"}, "rates": {"about": "By transition-state theory, at kT/h over the highest in free energy of the top and the two sides, with no tunnelling, diffusion or count of equivalent paths. Where two fragments meet, a constant is per site, and is to be multiplied by both coverages. The adsorbate's atoms vibrate harmonically on a rigid slab, with imaginary modes and those under 50 cm⁻¹ raised to that, which understates the entropy of what is loosely bound. They leave out the layer's own vibrations and the entropy of its arrangements.", "°C": [200, 300, 400], "forward": {"rev-vdW-DF2_zero_point_change_to_the_top_eV": -0.06, "rev-vdW-DF2_prefactor_over_the_top_at_300_°C_per_s": "2.4e+12", "log10_rate_constant_per_s": {"rev-vdW-DF2": [2.0, 3.8, 5.1], "r²SCAN+rVV10": [2.7, 4.4, 5.6], "optB88-vdW": [1.1, 3.1, 4.5], "RPBE": [-1.5, 1.0, 2.7], "range": [4.2, 3.4, 2.9], "range_without_RPBE": [1.6, 1.3, 1.1]}}, "backward": {"rev-vdW-DF2_zero_point_change_to_the_top_eV": -0.07, "rev-vdW-DF2_prefactor_over_the_top_at_300_°C_per_s": "1.1e+13", "log10_rate_constant_per_s": {"rev-vdW-DF2": [1.4, 3.5, 5.0], "r²SCAN+rVV10": [1.1, 3.2, 4.7], "optB88-vdW": [0.8, 3.0, 4.5], "RPBE": [1.2, 3.4, 4.9], "range": [0.6, 0.5, 0.5], "range_without_RPBE": [0.6, 0.5, 0.5]}}, "from_the_gas": {"about": "Of an ideal gas that is trapped at every collision, and then either leaves or takes this step, on 15 sites a nm². It assumes a free way to where the path begins, which may be a ready hole in the layer, so the real chance may be orders of magnitude lower.", "collisions_per_site_and_s_at_10_Pa": [8400.0, 7600.0, 7000.0], "log10_chance_per_collision_if_the_way_in_is_free": {"rev-vdW-DF2": [-11.2, -10.0, -9.1], "r²SCAN+rVV10": [-11.7, -10.4, -9.5], "optB88-vdW": [-9.4, -8.5, -7.9], "RPBE": [-24.4, -20.9, -18.4], "range": [15.0, 12.4, 10.5], "range_without_RPBE": [2.3, 1.9, 1.6]}}}, "in_rev-vdW-DF2": {"apart": {"Si3H8*": "H to 1 Si", "H*": "H to 2 Nb", "SiH3SiHSiH3*": "Si to 1 Si"}, "along_the_path": {"before": {"eV_against_the_top_on_the_structures_mesh": -1.02, "parting_Si5–H7_Å": 1.61, "bonded": "H to 1 Si"}, "top": {"eV_against_the_top_on_the_structures_mesh": 0.0, "parting_Si5–H7_Å": 1.86, "bonded": "Si to 1 Si; H to 1 Si"}, "after": {"eV_against_the_top_on_the_structures_mesh": -1.64, "parting_Si5–H7_Å": 3.72, "bonded": "Si to 1 Si; H to 1 Nb and 1 Si"}}, "at_the_top": {"bonds_to_the_slab_Å": {"Si5–Si(s)": [2.5], "H7–Si(s)": [1.68]}, "own_bonds_Å": {"Si1–H2": 1.48, "Si1–H3": 1.5, "Si1–H4": 1.49, "Si1–Si5": 2.38, "Si5–H6": 1.49, "Si5–H7": 1.86, "Si5–Si8": 2.37, "Si8–H9": 1.5, "Si8–H10": 1.48, "Si8–H11": 1.49}, "bader_charge_e": 0.1, "bader_charges_e": {"Si1": 2.14, "Si5": 0.56, "Si8": 2.14}, "work_function_eV": {"the_layer_alone": 6.65, "with_it": 5.83}, "wavenumbers_cm-1": "806i 40 59 70 104 122 131 183 204 229 371 393 435 464 483 531 621 644 775 815 836 903 909 915 918 1268 2145 2150 2177 2188 2192 2230 2235", "to_the_nearest_spectators_Å": ["H6–F(l) 2.34", "H10–F(l) 2.50", "H10–F(l) 3.02"], "structure_Å": "Si1 0.00 0.00 2.98; H2 -0.37 -1.34 2.48; H3 -0.85 0.39 4.15; H4 1.44 0.11 3.34; Si5 -0.47 1.80 1.49; H6 -1.93 2.03 1.27; H7 0.12 2.51 -0.13; Si8 0.44 3.60 2.73; H9 -0.38 3.49 3.98; H10 0.25 4.93 2.10; H11 1.86 3.29 3.04; Si(s) 0.23 0.96 -0.76; F(l) -4.19 2.19 0.72; F(l) 0.19 5.29 -0.38; F(l) -1.64 6.91 0.83"}}, "notes": ["Si3H8* is bound differently on the clean face (Si to 2 Nb and 1 Si (×2); H to 1 Nb (×4); Si to 1 Si), so the two faces' values are of unlike states.", "In RPBE the reactant lies above the free molecule at this structure, so barriers and rates from that state mean little there."], "doubts": ["Some of these results are doubtful; see the notes after them."], "notes_on_the_results": {"doubts": ["Si3H8*, with the layer, moves an atom of the slab by about 2.03 Å, so it doesn't simply lie on the face as that was cut.", "On PET-MAD 39 of 112 starts of Si3H8* broke up, so it may split where it reaches the slab, as most of those starts put it in a ready hole in the layer. Its state is only the lowest that stayed whole.", "In rev-vdW-DF2 2 of 5 starts of Si3H8* on the clean face didn't stay as they were. The lowest of those became SiH3SiH2* + SiH2* + H*, 0.49 eV below the given state, which may be short-lived.", "On PET-MAD 33 of 112 starts of Si3H8* on the clean face broke up, so it may split as it lands. Its state is only the lowest that stayed whole.", "H*, with the layer, moves an atom of the slab by about 1.56 Å, so it doesn't simply lie on the face as that was cut.", "In rev-vdW-DF2 1 of 6 starts of H* didn't stay as they were. The lowest of those moved an atom of the surface by 2.3 Å, 0.95 eV below the given state, which may be short-lived.", "SiH3SiHSiH3*, with the layer, moves an atom of the slab by about 2.03 Å, so it doesn't simply lie on the face as that was cut.", "In rev-vdW-DF2 2 of 5 starts of SiH3SiHSiH3* on the clean face didn't stay as they were. The lowest of those became SiH3SiHSiH2* + H*, 0.54 eV below the given state, which may be short-lived.", "The top, with the layer, moves an atom of the slab by about 2.0 Å, so it doesn't simply lie on the face as that was cut.", "The top is taken against the reactant's rearranged layer too."]}, "run_times": ["a search for a fragment's layers with the learned potential PET-MAD (123 atoms): 4,929 s on 16 vCPUs (AMD EPYC).", "anneals by molecular dynamics, and relaxations with a learned potential, and not DFT (112 atoms): 161 s on one shared H100.", "relaxations with a learned potential, and not DFT (112 atoms): 2 s on one shared H100.", "rev-vdW-DF2 relaxation of a slab in our DFT code, 5 runs (112 atoms): 68 to 376 s each on 16 vCPUs (AMD EPYC, Intel Xeon).", "rev-vdW-DF2 single point on a slab in our DFT code, with a search for lower electronic states, 6 runs (112 to 123 atoms): 45 to 572 s each on 16 vCPUs (AMD EPYC, Intel Xeon).", "a search for a fragment's poses with the learned potential PET-MAD (98 atoms): 1,390 s on 16 vCPUs (AMD EPYC).", "a search for a step's saddles with the learned potential PET-MAD, 2 runs (98 to 123 atoms): 2,456 to 2,469 s each on 16 vCPUs (AMD EPYC).", "a search for a fragment's poses among spectators with the learned potential PET-MAD (123 atoms): 1,335 s on 16 vCPUs (Intel Xeon).", "rev-vdW-DF2 search for a saddle and its ends in our DFT code, with the learned potential PET-MAD choosing the steps (123 atoms): 694 s on 16 vCPUs (AMD EPYC).", "r²SCAN+rVV10 single point on a slab in our DFT code, with a search for lower electronic states, 3 runs (112 to 123 atoms): 152 to 449 s each on 16 vCPUs (AMD EPYC, Intel Xeon).", "optB88-vdW single point on a slab in our DFT code, with a search for lower electronic states, 3 runs (112 to 123 atoms): 56 to 159 s each on 16 vCPUs (AMD EPYC, Intel Xeon).", "RPBE single point on a slab in our DFT code, with a search for lower electronic states, 3 runs (112 to 123 atoms): 38 to 44 s each on 16 vCPUs (AMD EPYC).", "rev-vdW-DF2 force constants of an adsorbate by finite differences in our DFT code, 2 runs (123 atoms): 491 to 893 s each on 16 vCPUs (AMD EPYC, Intel Xeon)."]}